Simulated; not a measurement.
{"formula": "Ba3EuI8", "space_group": "I4/mmm", "property": "Mössbauer parameters", "of": {"nucleus": "151Eu"}, "method": {"name": "r²SCAN+rVV10", "program": "dft", "known_error": "In our tests its isomer shifts missed 26 measured ones by 1.3 mm/s on average, of a range of 14."}, "notes": ["The parameters are for atoms at rest. Velocities are for the γ ray of 21.54 keV. The coupling is eQVzz, for the ground level's tabulated quadrupole moment Q of +903 mb (Stone, IAEA, INDC(NDS)-0833, 2021).", "The isomer shift is against EuF₃, from the density at the nucleus by a straight line that is fitted to the measured shifts of 26 sites. It spreads the shifts of Eu(II) about half as widely again as they are measured. For Eu(III) it has held only in oxides and a fluoride. Beside Cl and Br, r²SCAN left that ion partly divalent, and its shift 4 mm/s too low. We haven't compared this nucleus's calculated couplings with measured ones.", "Spin–orbit coupling is left out, which can move the gradients at and beside Eu and I. In our tests it moved some heavy elements' by next to nothing, and Bi's in Bi₂Se₃ by over half.", "The gradients are those of the magnetic state, whose order, uneven filling of the orbitals or slight distortion can give a site a gradient or an asymmetry that the structure's symmetry forbids.", "The remaining notes are on the crystal's structure and ground state.", "r²SCAN can make the volume of a compound of divalent Eu 5% too small.", "r²SCAN puts europium's filled 4f states too high, so the real gap may be much wider than r²SCAN's.", "With spin–orbit coupling a gap in r²SCAN+rVV10 is usually too narrow, so it needn't be nearer the real one than the gap without.", "r²SCAN+rVV10 can choose the wrong magnetic order, or give one to a crystal that really has none."], "caution": "The crystal's structure or ground state is in some doubt; see the notes after the results.", "structure": {"cell": {"a": 8.161, "c": 16.313}, "sites": [["Ba", "2a", 0, 0, 0], ["Ba", "4d", 0, 0.5, 0.25], ["Eu", "2b", 0, 0, 0.5], ["I", "16m", 0.2449, 0.2449, 0.3774]], "relaxed_in": "r²SCAN+rVV10", "starting_structure": "a calculated one from the Alexandria database"}, "values": {"sites": {"Eu": {"isomer_shift_mm_per_s": -15.1, "quadrupole_coupling_mm_per_s": 0.01, "Vzz_1e21_V_per_m2": 0.007, "asymmetry": 0, "Vzz_axis": "along c"}}}, "ground_state": {"method": "r²SCAN+rVV10", "program": "dft", "energy_above_hull_meV_per_atom": 48, "magnetic_order": "ferromagnetic", "kind_of_order_is_decided_in_this_method": false}, "notes_on_the_results": {"notes": ["No hyperfine field is given, since in our tests at Eu and Gd its contact part was 3 to 8 times the whole measured field.", "The remaining notes are on the crystal's structure and ground state.", "The magnetic order is undecided, since the lowest states are too close to rank with confidence. The spins lie 8.2 Å or more apart and hardly couple, so they would be paramagnetic at all but the lowest temperatures.", "The gap depends on the order: in r²SCAN+rVV10 and on the same k-points, another state, with opposed spins and no net moment, has a gap that is 0.10 eV wider."]}, "run_times": {"this_property": ["r²SCAN+rVV10 single point with electric field gradients (12 atoms, 128 k-points, spin-polarised): 82 s on 16 vCPUs (Intel Xeon)."]}}